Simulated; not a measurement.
{"formula": "Cs2Ni3VF12", "space_group": "R-3m", "property": "relaxed structure and formation energy", "method": {"name": "r²SCAN+U (U = 2.4 eV on Ni and 1 eV on V)", "program": "dft", "known_error": "On oxides and halides with a U in our tests, it missed measured formation enthalpies by 0.03 eV per atom and volumes by 1% on average. Its competing phases and elements may have used any of our builds. Put on one zero, their energies agreed within 0.13 meV per atom in nine of ten, but about one magnetic run in fifty ended in another state."}, "notes": ["A learned potential took the relaxation's first steps, and DFT finished it. No distortion of lower symmetry was looked for, except any that an order of spins or orbitals brings, so the crystal may be unstable against one.", "The hull is built from a list of measured and predicted phases of these elements, in the same method. Most of those were relaxed by a learned potential and then loosely by DFT, which in a few left the potential's cell as it was.", "The energies of the metals with a U, and of O₂, F₂ and Cl₂, each have a shift that is fitted to measured formation enthalpies.", "In our tests on fluorides of Cr and Co, the method favoured the metal's higher valence by about 0.2 eV per metal atom, which bears on the energy above the hull.", "A label such as F1 counts that element's sites, in the structure's order.", "The formation energy is relative to bcc Cs, Ni's fitted energy, V's fitted energy and F₂'s fitted energy.", "Our list of phases has no other structure of this formula, so none was compared.", "In our tests on five chlorides and bromides, the gap in r²SCAN with a U was up to 1.5 eV too narrow. We have tested no fluoride, whose gap may be several eV too narrow.", "r²SCAN+U can choose the wrong magnetic order, or give one to a crystal that really has none."], "caution": "Some of these results are doubtful; see the notes after them.", "structure": {"cell": {"a": 7.285, "c": 18.053}, "sites": [["Cs", "6c", 0, 0, 0.3851], ["Ni", "9d", 0.5, 0, 0.5], ["V", "3a", 0, 0, 0], ["F", "18h", 0.1218, 0.8782, 0.9435], ["F", "18h", 0.1304, 0.8696, 0.1922]], "relaxed_in": "r²SCAN+U (U = 2.4 eV on Ni and 1 eV on V)", "before_relaxation": {"source": "a calculated one from the Alexandria database", "space_group": "R-3m", "cell": {"a": 7.358, "c": 18.411}, "sites": [["Cs", "6c", 0, 0, 0.3865], ["Ni", "9d", 0.5, 0, 0.5], ["V", "3a", 0, 0, 0], ["F", "18h", 0.1232, 0.8768, 0.944], ["F", "18h", 0.1309, 0.8691, 0.1918]]}}, "values": {"formation_energy_eV_per_atom": -2.713, "energy_above_hull_meV_per_atom": 33, "band_gap_eV": 0.96, "gap_is_direct": false, "least_direct_gap_eV": 0.99, "density_g_per_cm3": 4.33, "volume_Å3_per_atom": 15.37, "magnetic_order": "ferrimagnetic", "kind_of_order_is_decided_in_this_method": false, "net_moment_μB_per_formula_unit": 3.0, "dimensions_of_bonding": 3, "is_polar": false, "nearest_neighbours_Å": {"V–F": 1.84, "Ni–F": 1.97, "Cs–F": 3.03}, "neighbours": {"Cs": "6 F (3 at 3.03 and 3 at 3.31 Å) [9 more F at 3.60 to 3.69 Å]", "Ni": "6 F (4 at 1.97 and 2 at 2.07 Å) [NiF₆ octahedron]", "V": "6 F at 1.84 Å [VF₆ octahedron]", "F1": "1 V at 1.84 Å, 1 Ni at 2.07 Å (V–F–Ni 139°) and 1 Cs at 3.31 Å", "F2": "2 Ni at 1.97 Å (135° apart) and 1 Cs at 3.03 Å"}, "shortest_distances_of_other_pairs_Å": {"Ni–Ni": 3.64, "Ni–V": 3.67}, "lowest_mixture_of_other_formulas": [{"formula": "NiF2", "space_group": "P4_2/mnm", "share_of_atoms": 0.5, "formation_energy_eV_per_atom": -2.309, "structure_is_from": "the Materials Project"}, {"formula": "Cs2VF6", "space_group": "P-3m1", "share_of_atoms": 0.5, "formation_energy_eV_per_atom": -3.184, "structure_is_by_analogy": true}], "energy_above_that_mixture_meV_per_atom": 33}, "notes_on_the_results": {"notes": ["Through its 6 F, Ni shares corners with 4 Ni (Ni–F–Ni 135°) and 2 V. Through its 6 F, V shares corners with 6 Ni. That count leaves out Cs.", "The magnetic order is undecided, since the lowest states are too close to rank with confidence.", "Occupations of the d shells' natural orbitals, out of 1 for each spin, with U = 2.4 eV on Ni and 1 eV on V: Ni, majority 1.00 × 4, 0.99 and minority 1.00 × 3, 0.12, 0.08; V, majority 0.98, 0.31, 0.28, 0.20, 0.19 and minority 0.26 × 2, 0.16 × 2, 0.12.", "The electrons with a U may settle in several states, and this is the lowest that a search found in this cell. The orbitals with a U have less symmetry than the starting structure, and the atoms were free to follow.", "The band gap is indirect, from the zone-boundary point k = (0, 0, 1.5) to the zone-boundary point k = (0, 0.5, 1). Both edges of the gap belong to the majority spin. The least direct gap within one spin lies at the zone-boundary point k = (0, 0, 1.5). Here k is in the reciprocal axes of the conventional cell."]}, "run_times": {"relaxation_and_ground_state": ["The learned potential PET-OMat, first guess at the structure, which DFT may not use (18 atoms): 12 s on 4 vCPUs (AMD EPYC).", "r²SCAN+U single point, 10 runs (18 atoms): from 16 s (50 k-points, light settings) to 44 s (50 k-points, spin-polarised, light settings) on 4 vCPUs (Intel Xeon), summing to 4.3 min.", "r²SCAN+U single point, 9 runs (spin-polarised): from 11 s (36 atoms, 25 k-points, light settings) to 2.4 min (36 atoms, 100 k-points) on 16 vCPUs (Intel Xeon), summing to 5.8 min.", "r²SCAN+U search for the lowest filling of the orbitals, 2 runs (18 atoms, 2×2×2 k-mesh, spin-polarised, light settings): 40 s to 2.9 min each on 4 vCPUs (Intel Xeon).", "r²SCAN+U relaxation, 3 runs (spin-polarised): from 18 s (18 atoms, 4×4×4 k-mesh, 6 steps) to 73 s (36 atoms, 18 k-points, 8 steps) on 16 vCPUs (Intel Xeon), summing to 1.8 min.", "r²SCAN+U single point with band energies, 3 runs (18 atoms, 200 k-points, spin-polarised): from 29 s (bands at 37 k-points) to 53 s (bands at 142 k-points) on 16 vCPUs (Intel Xeon), summing to 2.0 min.", "Together these used 3.1 vCPU-hours."]}}